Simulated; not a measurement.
{"formula": "Sr2CuRuO6", "space_group": "Cm", "property": "magnetic ground state among collinear orders", "method": {"name": "r²SCAN", "program": "dft", "known_error": "On insulators without a U in our tests, it told rightly whether a magnet has a net moment or is an antiferromagnet in 124 of 135, missed measured ordered moments by 0.4 μB on average, and gave an order to 9 of 22 that really have none. Its competing phases and elements may have used any of our builds. Put on one zero, their energies agreed within 0.13 meV per atom in nine of ten, but about one magnetic run in fifty ended in another state."}, "notes": ["The moments are spins alone, and a site's is that within a sphere whose radius is about 0.4 of its atom's shortest bond. That holds only a third to three quarters of a 4d or 5d ion's spin.", "A label such as O1 counts that element's sites, in the structure's order.", "r²SCAN binds monovalent Cu in oxides too weakly against divalent Cu and the metal, by about 0.1 eV for each Cu atom in our test against measurement. So it makes Cu₂O unstable against CuO and Cu, though the real one is stable."], "caution": "Some of these results are doubtful; see the notes after them.", "structure": {"cell": {"a": 9.551, "b": 5.498, "c": 5.587, "beta": 125.78}, "sites": [["Sr", "2a", 0, 0, 0], ["Sr", "2a", 0.4987, 0, 0.5022], ["Cu", "2a", 0.7463, 0, 0.2571], ["Ru", "2a", 0.2442, 0, 0.7478], ["O", "2a", 0.0039, 0, 0.4482], ["O", "2a", 0.5001, 0, 0.0572], ["O", "4b", 0.2272, 0.2473, 0.9711], ["O", "4b", 0.2867, 0.2447, 0.5409]], "relaxed_in": "r²SCAN", "starting_structure": "a calculated one from the Open Quantum Materials Database"}, "values": {"magnetic_order": "antiferromagnetic", "kind_of_order_is_decided_in_this_method": false, "net_moment_μB_per_formula_unit": 0.0, "site_moments_μB": {"Cu": [0.85, -0.85], "Ru": [1.33, -1.33], "O1": [0.1, -0.1], "O2": [0.17, -0.17], "O3": [0.18, -0.18]}, "list_of_orders": [{"order": "Cu opposed to Ru (spins opposed in all of the Cu–Ru pairs at 3.90 Å, none of the Cu–Cu pairs at 5.50 Å and none at 5.54 Å)", "energy_meV_per_magnetic_atom": -0.7}, {"order": "parallel spins", "energy_meV_per_magnetic_atom": 0}, {"order": "the ground state's order (spins opposed in half of the Cu–Ru pairs at 3.90 Å, 1/3 of the Cu–Cu pairs at 5.50 Å and 2/3 at 5.54 Å)", "energy_meV_per_magnetic_atom": 1.6}]}, "ground_state": {"method": "r²SCAN", "program": "dft", "energy_above_hull_meV_per_atom": 31}, "notes_on_the_results": {"notes": ["By their coarse meshes of k-points, the list's energies can be several meV off.", "The crystal's relaxation began in space group R-3 with 10 atoms in the primitive cell, and didn't keep that symmetry.", "The magnetic order is undecided, since the states that were compared may fill their orbitals differently. The values are for the one that ends lowest. Spins are opposed in all of the Cu–Ru pairs at 3.86 Å and in 2/3 at 3.89 Å. The spins form (001) layers 2.3 Å apart, two up and two down. The pairs that O bridges at over 140° are Cu–O–Ru at 3.86 Å (159°), all opposed; Cu–O–Ru at 3.89 Å (161 to 164°), 2/3 opposed; and Cu–O–Ru at 3.95 Å (172°), all parallel.", "This is the lowest state found from eight collinear starts. The list's distances and energies, per Cu or Ru atom, are from rougher runs with fewer k-points, on the structure to which parallel spins first relaxed. With the two compared states relaxed and with the full k-points, this state lies 34 meV per Cu or Ru atom below parallel spins. The order that is lowest in the list has no final run to set against this one, so the pattern of the opposed spins is in doubt. The list leaves out further states, from +1.9 up.", "This order ends lower than in the list, after a relaxation that strains the crystal by up to 1.1% and shifts atoms by up to 0.21 Å.", "This order drops a symmetry axis through the Cu ions, whose partly filled d level can then take a filling of its orbitals that parallel spins may have missed. So its difference from parallel spins may not be a coupling of the spins, and the order is in doubt.", "Parallel spins gain 7.1 meV per Cu or Ru atom by a distortion that changes the crystal's symmetry, to which an opposed order led, and the comparison allows for that.", "Without a U, the gap in r²SCAN of a compound with moments on an open d shell can be several times too narrow.", "The ground state leaves out spin–orbit coupling, which is strong on Ru, and can change or remove the moments, and with them the order and any gap."]}}